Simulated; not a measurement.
{"material": "amorphous Hf₀.₈Nb₀.₂O₁.₈N₀.₂ on 4H-SiC", "family": "amorphous insulators on GaN and silicon carbide", "design": {"channel": "4H-SiC", "host": "Hf", "guest": "Nb", "share": 0.2, "nitrogen": 0.1}, "what": "one periodic stack of amorphous Hf₀.₈Nb₀.₂O₁.₈N₀.₂ and 4H-SiC(0001), with two interfaces", "formula": "Hf24Nb6C120H24N8O63Si120", "method": "Quenched from the melt with the learned potential PET-MAD, and partly relaxed in r²SCAN with the channel's inner planes held. The barriers use this stack's line-up, HSE06 edges for the channel, and dielectric-dependent PBE0 edges for the vibrating glass. The channel is two mirrored halves, whose backs are capped with hydrogen and face each other across a gap.", "check_against_measurements": {"summary": "Barriers for holes were compared with 18 photoemission values from three groups, mostly of simple oxides on GaN. A change of insulator within one group's values was 0.63 eV off, against 1.03 eV for predicting no change, but among the metal oxides alone it was hardly better than predicting no change. Barriers for electrons failed the same check (1.6 eV off, no better than no change), and oxynitrides, the interface's own dipole and the other properties are unchecked.", "properties": {"barrier for holes": {"bar": "missed, with an error in a change of 0.63 eV, where 0.5 was allowed and predicting no change gives 1.03", "least_change_taken_as_resolved": "0.65 eV"}}, "failed": {"barrier for electrons": "an error in a change of 1.63 eV, against a bar of 0.50 and 1.60 for predicting no change"}}, "known_limit": "Against 12 measured cases on GaN and SiC, ten of this method's conduction edges were within about 0.8 eV, as often high as low. MgO's was about 3 eV too low, and that of an oxide of Al and Ti 1.5 eV too high. So a change in the barrier for electrons between insulators was no better than predicting none.", "caveats": ["By our own rule, a cell is partly crystallised if its cations' strongest Bragg peak is over half a perfect crystal's. Glassy ones have 0.15 to 0.4 of it, and some lie between.", "The hybrid's gaps of these glasses can miss those of real films by about 2 eV either way. Silica's is 9.9 eV against a measured 8.9 (Afanas'ev and Stesmans, 2000), and MgO's barriers on GaN are 2.3 eV for holes and 0.1 for electrons, against a measured 1.2 and 2.8 (Supardan and colleagues, 2019)."], "against_photoemission": "This very pair wasn't compared. In the check's HfO₂ on 4H-SiC, the insulator's conduction edge over the channel's valence edge is 0.23 eV above one group's measured value, and the barrier for holes is 0.57 eV above one group's measured value. Nitrogen moves the valence edge, and this design may miss by another amount.", "quench_ps": 13.8, "partly_crystallised": false, "strongest_bragg_peak_of_the_cations": 0.355, "barriers_ev": {"electrons": 0.286, "holes": 1.476}, "r2scan_gap_at_one_k_point_ev": 1.55, "largest_force_left_ev_angstrom": 0.127, "structure_from_learned_potential": {"lattice_angstrom": [[9.228, 5.328, 0.0], [-9.228, 5.328, 0.0], [0.0, 0.0, 43.725]], "sites_fractional": [["Si", 0.0014, 0.5036, 0.6279], ["Si", 0.1671, 0.836, 0.6268], ["Si", 0.003, 0.003, 0.6291], ["Si", 0.1636, 0.3332, 0.6283], ["Si", 0.3348, 0.6716, 0.6272], ["Si", 0.3355, 0.1719, 0.6262], ["Si", 0.5004, 0.5051, 0.6263], ["Si", 0.6721, 0.8375, 0.6261], ["Si", 0.5037, 0.0051, 0.6274], ["Si", 0.666, 0.3371, 0.6274], ["Si", 0.8327, 0.6674, 0.6269], ["Si", 0.8357, 0.1708, 0.6266], ["C", 0.1682, 0.6705, 0.6129], ["C", 0.3342, 0.0027, 0.6131], ["C", 0.1677, 0.1691, 0.613], ["C", 0.3313, 0.5025, 0.6136], ["C", 0.5023, 0.8368, 0.6127], ["C", 0.501, 0.3374, 0.6123], ["C", 0.6681, 0.6691, 0.6121], ["C", 0.8379, 0.0043, 0.6129], ["C", 0.6678, 0.1709, 0.6125], ["C", 0.8337, 0.5013, 0.6131], ["C", 0.0008, 0.8352, 0.613], ["C", 0.0013, 0.3375, 0.6127], ["Si", 0.1668, 0.6673, 0.5694], ["Si", 0.3332, 0.0002, 0.5694], ["Si", 0.1664, 0.1669, 0.5696], ["Si", 0.3324, 0.5002, 0.5697], ["Si", 0.5003, 0.8339, 0.5694], ["Si", 0.5002, 0.3339, 0.5691], ["Si", 0.667, 0.667, 0.5691], ["Si", 0.8346, 0.0009, 0.5695], ["Si", 0.6668, 0.1674, 0.5694], ["Si", 0.8333, 0.4998, 0.5696], ["Si", 0.0002, 0.8339, 0.5696], ["Si", 0.0003, 0.3341, 0.5695], ["C", 0.1667, 0.5, 0.5549], ["C", 0.3333, 0.8333, 0.5549], ["C", 0.1667, 1.0, 0.5549], ["C", 0.3333, 0.3333, 0.5549], ["C", 0.5, 0.6667, 0.5549], ["C", 0.5, 0.1667, 0.5549], ["C", 0.6667, 0.5, 0.5549], ["C", 0.8333, 0.8333, 0.5549], ["C", 0.6667, 1.0, 0.5549], ["C", 0.8333, 0.3333, 0.5549], ["C", 0.0, 0.6667, 0.5549], ["C", 0.0, 0.1667, 0.5549], ["Si", 0.1667, 0.5, 0.5116], ["Si", 0.3333, 0.8333, 0.5116], ["Si", 0.1667, 1.0, 0.5116], ["Si", 0.3333, 0.3333, 0.5116], ["Si", 0.5, 0.6667, 0.5116], ["Si", 0.5, 0.1667, 0.5116], ["Si", 0.6667, 0.5, 0.5116], ["Si", 0.8333, 0.8333, 0.5116], ["Si", 0.6667, 1.0, 0.5116], ["Si", 0.8333, 0.3333, 0.5116], ["Si", 0.0, 0.6667, 0.5116], ["Si", 0.0, 0.1667, 0.5116], ["C", 0.1667, 0.6667, 0.4972], ["C", 0.3333, 0.0, 0.4972], ["C", 0.1667, 0.1667, 0.4972], ["C", 0.3333, 0.5, 0.4972], ["C", 0.5, 0.8333, 0.4972], ["C", 0.5, 0.3333, 0.4972], ["C", 0.6667, 0.6667, 0.4972], ["C", 0.8333, 0.0, 0.4972], ["C", 0.6667, 0.1667, 0.4972], ["C", 0.8333, 0.5, 0.4972], ["C", 0.0, 0.8333, 0.4972], ["C", 0.0, 0.3333, 0.4972], ["Si", 0.1667, 0.6667, 0.454], ["Si", 0.3333, 0.0, 0.454], ["Si", 0.1667, 0.1667, 0.454], ["Si", 0.3333, 0.5, 0.454], ["Si", 0.5, 0.8333, 0.454], ["Si", 0.5, 0.3333, 0.454], ["Si", 0.6667, 0.6667, 0.454], ["Si", 0.8333, 0.0, 0.454], ["Si", 0.6667, 0.1667, 0.454], ["Si", 0.8333, 0.5, 0.454], ["Si", 0.0, 0.8333, 0.454], ["Si", 0.0, 0.3333, 0.454], ["C", 1.0, 0.5, 0.4397], ["C", 0.1667, 0.8333, 0.4397], ["C", 0.0, 0.0, 0.4397], ["C", 0.1667, 0.3333, 0.4397], ["C", 0.3333, 0.6667, 0.4397], ["C", 0.3333, 0.1667, 0.4397], ["C", 0.5, 0.5, 0.4397], ["C", 0.6667, 0.8333, 0.4397], ["C", 0.5, 1.0, 0.4397], ["C", 0.6667, 0.3333, 0.4397], ["C", 0.8333, 0.6667, 0.4397], ["C", 0.8333, 0.1667, 0.4397], ["Si", 1.0, 0.5, 0.3964], ["Si", 0.1667, 0.8333, 0.3964], ["Si", 0.0, 0.0, 0.3964], ["Si", 0.1667, 0.3333, 0.3964], ["Si", 0.3333, 0.6667, 0.3964], ["Si", 0.3333, 0.1667, 0.3964], ["Si", 0.5, 0.5, 0.3964], ["Si", 0.6667, 0.8333, 0.3964], ["Si", 0.5, 1.0, 0.3964], ["Si", 0.6667, 0.3333, 0.3964], ["Si", 0.8333, 0.6667, 0.3964], ["Si", 0.8333, 0.1667, 0.3964], ["C", 0.1667, 0.6667, 0.382], ["C", 0.3333, 0.0, 0.382], ["C", 0.1667, 0.1667, 0.382], ["C", 0.3333, 0.5, 0.382], ["C", 0.5, 0.8333, 0.382], ["C", 0.5, 0.3333, 0.382], ["C", 0.6667, 0.6667, 0.382], ["C", 0.8333, 0.0, 0.382], ["C", 0.6667, 0.1667, 0.382], ["C", 0.8333, 0.5, 0.382], ["C", 0.0, 0.8333, 0.382], ["C", 0.0, 0.3333, 0.382], ["H", 0.1667, 0.6667, 0.3575], ["H", 0.3333, 0.0, 0.3575], ["H", 0.1667, 0.1667, 0.3575], ["H", 0.3333, 0.5, 0.3575], ["H", 0.5, 0.8333, 0.3575], ["H", 0.5, 0.3333, 0.3575], ["H", 0.6667, 0.6667, 0.3575], ["H", 0.8333, 0.0, 0.3575], ["H", 0.6667, 0.1667, 0.3575], ["H", 0.8333, 0.5, 0.3575], ["H", 0.0, 0.8333, 0.3575], ["H", 0.0, 0.3333, 0.3575], ["Si", 0.0029, 0.5089, 0.0007], ["Si", 0.172, 0.8402, 0.0009], ["Si", 0.9951, 0.0019, 0.9982], ["Si", 0.1633, 0.3364, 0.0009], ["Si", 0.3332, 0.6655, 0.0004], ["Si", 0.3337, 0.1684, 0.9996], ["Si", 0.498, 0.5004, 0.9994], ["Si", 0.6685, 0.8357, 0.0013], ["Si", 0.5032, 0.0049, 0.0021], ["Si", 0.6717, 0.3389, 0.9992], ["Si", 0.8343, 0.6694, 0.9986], ["Si", 0.835, 0.172, 0.0027], ["C", 0.1702, 0.6719, 0.0149], ["C", 0.336, 0.0049, 0.0154], ["C", 0.1649, 0.168, 0.0129], ["C", 0.3326, 0.5002, 0.0148], ["C", 0.5, 0.8343, 0.0139], ["C", 0.5015, 0.3352, 0.0133], ["C", 0.6668, 0.6669, 0.0138], ["C", 0.8331, 0.0031, 0.0153], ["C", 0.6684, 0.1717, 0.0151], ["C", 0.8351, 0.5051, 0.0145], ["C", 0.0007, 0.837, 0.0129], ["C", 0.0009, 0.3401, 0.0153], ["Si", 0.1672, 0.6674, 0.0578], ["Si", 0.3336, 0.001, 0.0581], ["Si", 0.1662, 0.1665, 0.057], ["Si", 0.3332, 0.4999, 0.0578], ["Si", 0.4997, 0.8331, 0.0576], ["Si", 0.5004, 0.3337, 0.057], ["Si", 0.6668, 0.6662, 0.0573], ["Si", 0.8336, 0.0003, 0.058], ["Si", 0.6668, 0.1679, 0.058], ["Si", 0.8335, 0.5011, 0.0575], ["Si", 0.9998, 0.8339, 0.0569], ["Si", 0.0004, 0.3349, 0.0581], ["C", 0.1667, 0.5, 0.0719], ["C", 0.3333, 0.8333, 0.0719], ["C", 0.1667, 1.0, 0.0719], ["C", 0.3333, 0.3333, 0.0719], ["C", 0.5, 0.6667, 0.0719], ["C", 0.5, 0.1667, 0.0719], ["C", 0.6667, 0.5, 0.0719], ["C", 0.8333, 0.8333, 0.0719], ["C", 0.6667, 1.0, 0.0719], ["C", 0.8333, 0.3333, 0.0719], ["C", 0.0, 0.6667, 0.0719], ["C", 0.0, 0.1667, 0.0719], ["Si", 0.1667, 0.5, 0.1152], ["Si", 0.3333, 0.8333, 0.1152], ["Si", 0.1667, 1.0, 0.1152], ["Si", 0.3333, 0.3333, 0.1152], ["Si", 0.5, 0.6667, 0.1152], ["Si", 0.5, 0.1667, 0.1152], ["Si", 0.6667, 0.5, 0.1152], ["Si", 0.8333, 0.8333, 0.1152], ["Si", 0.6667, 1.0, 0.1152], ["Si", 0.8333, 0.3333, 0.1152], ["Si", 0.0, 0.6667, 0.1152], ["Si", 0.0, 0.1667, 0.1152], ["C", 0.1667, 0.6667, 0.1296], ["C", 0.3333, 0.0, 0.1296], ["C", 0.1667, 0.1667, 0.1296], ["C", 0.3333, 0.5, 0.1296], ["C", 0.5, 0.8333, 0.1296], ["C", 0.5, 0.3333, 0.1296], ["C", 0.6667, 0.6667, 0.1296], ["C", 0.8333, 0.0, 0.1296], ["C", 0.6667, 0.1667, 0.1296], ["C", 0.8333, 0.5, 0.1296], ["C", 0.0, 0.8333, 0.1296], ["C", 0.0, 0.3333, 0.1296], ["Si", 0.1667, 0.6667, 0.1728], ["Si", 0.3333, 0.0, 0.1728], ["Si", 0.1667, 0.1667, 0.1728], ["Si", 0.3333, 0.5, 0.1728], ["Si", 0.5, 0.8333, 0.1728], ["Si", 0.5, 0.3333, 0.1728], ["Si", 0.6667, 0.6667, 0.1728], ["Si", 0.8333, 0.0, 0.1728], ["Si", 0.6667, 0.1667, 0.1728], ["Si", 0.8333, 0.5, 0.1728], ["Si", 0.0, 0.8333, 0.1728], ["Si", 0.0, 0.3333, 0.1728], ["C", 1.0, 0.5, 0.187], ["C", 0.1667, 0.8333, 0.187], ["C", 0.0, 0.0, 0.187], ["C", 0.1667, 0.3333, 0.187], ["C", 0.3333, 0.6667, 0.187], ["C", 0.3333, 0.1667, 0.187], ["C", 0.5, 0.5, 0.187], ["C", 0.6667, 0.8333, 0.187], ["C", 0.5, 1.0, 0.187], ["C", 0.6667, 0.3333, 0.187], ["C", 0.8333, 0.6667, 0.187], ["C", 0.8333, 0.1667, 0.187], ["Si", 1.0, 0.5, 0.2303], ["Si", 0.1667, 0.8333, 0.2303], ["Si", 0.0, 0.0, 0.2303], ["Si", 0.1667, 0.3333, 0.2303], ["Si", 0.3333, 0.6667, 0.2303], ["Si", 0.3333, 0.1667, 0.2303], ["Si", 0.5, 0.5, 0.2303], ["Si", 0.6667, 0.8333, 0.2303], ["Si", 0.5, 1.0, 0.2303], ["Si", 0.6667, 0.3333, 0.2303], ["Si", 0.8333, 0.6667, 0.2303], ["Si", 0.8333, 0.1667, 0.2303], ["C", 0.1667, 0.6667, 0.2448], ["C", 0.3333, 0.0, 0.2448], ["C", 0.1667, 0.1667, 0.2448], ["C", 0.3333, 0.5, 0.2448], ["C", 0.5, 0.8333, 0.2448], ["C", 0.5, 0.3333, 0.2448], ["C", 0.6667, 0.6667, 0.2448], ["C", 0.8333, 0.0, 0.2448], ["C", 0.6667, 0.1667, 0.2448], ["C", 0.8333, 0.5, 0.2448], ["C", 0.0, 0.8333, 0.2448], ["C", 0.0, 0.3333, 0.2448], ["H", 0.1667, 0.6667, 0.2692], ["H", 0.3333, 0.0, 0.2692], ["H", 0.1667, 0.1667, 0.2692], ["H", 0.3333, 0.5, 0.2692], ["H", 0.5, 0.8333, 0.2692], ["H", 0.5, 0.3333, 0.2692], ["H", 0.6667, 0.6667, 0.2692], ["H", 0.8333, 0.0, 0.2692], ["H", 0.6667, 0.1667, 0.2692], ["H", 0.8333, 0.5, 0.2692], ["H", 0.0, 0.8333, 0.2692], ["H", 0.0, 0.3333, 0.2692], ["Hf", 0.6703, 0.6919, 0.7459], ["O", 0.8364, 0.6705, 0.6643], ["O", 0.1475, 0.2844, 0.9107], ["Nb", 0.6067, 0.5743, 0.8743], ["O", 0.9613, 0.8638, 0.9077], ["O", 0.8736, 0.8227, 0.7333], ["Nb", 0.0376, 0.9096, 0.8675], ["Hf", 0.0305, 0.1875, 0.8106], ["O", 0.2481, 0.097, 0.8863], ["Hf", 0.9744, 0.8175, 0.6922], ["O", 0.6284, 0.7518, 0.9056], ["O", 0.5599, 0.7115, 0.8491], ["O", 0.4766, 0.4932, 0.9622], ["O", 0.7241, 0.5499, 0.9034], ["O", 0.6334, 0.4952, 0.7288], ["O", 0.8107, 0.4781, 0.7802], ["O", 0.3523, 0.8517, 0.7178], ["O", 0.5188, 0.1734, 0.9054], ["O", 0.9864, 0.3002, 0.7792], ["O", 0.1068, 0.0646, 0.7844], ["Hf", 0.8353, 0.5068, 0.9331], ["O", 0.5, 0.5052, 0.6634], ["O", 0.6561, 0.336, 0.6657], ["O", 0.3222, 0.647, 0.9626], ["O", 0.2563, 0.672, 0.8518], ["Hf", 0.3456, 0.0187, 0.6923], ["Nb", 0.1104, 0.1734, 0.698], ["Hf", 0.6484, 0.8478, 0.8097], ["O", 0.2872, 0.9433, 0.777], ["Hf", 0.3248, 0.4658, 0.9324], ["O", 0.5089, 0.1924, 0.7157], ["Nb", 0.4024, 0.0527, 0.9353], ["O", 0.5103, 0.0184, 0.9645], ["O", 0.6415, 0.0144, 0.7194], ["Hf", 0.8295, 0.6051, 0.8164], ["N", 0.9733, 0.1375, 0.7264], ["Hf", 0.234, 0.2683, 0.8691], ["O", 0.1448, 0.5018, 0.7248], ["Hf", 0.0656, 0.5035, 0.8693], ["O", 0.267, 0.5893, 0.9063], ["O", 0.3467, 0.1777, 0.6646], ["Hf", 0.0018, 0.4823, 0.7551], ["O", 0.3378, 0.6867, 0.6657], ["Hf", 0.195, 0.7028, 0.9342], ["N", 0.5069, 0.0105, 0.667], ["Hf", 0.326, 0.1591, 0.797], ["Hf", 0.6467, 0.3256, 0.7552], ["O", 0.8334, 0.6674, 0.9604], ["N", 0.8221, 0.0418, 0.8075], ["O", 0.8672, 0.7642, 0.8503], ["N", 0.0108, 0.9999, 0.6684], ["Hf", 0.5261, 0.8335, 0.6899], ["Hf", 0.4758, 0.9285, 0.7583], ["O", 0.0259, 0.6214, 0.9059], ["Hf", 0.8165, 0.1228, 0.7552], ["O", 0.0319, 0.0703, 0.854], ["O", 0.0847, 0.3388, 0.8518], ["Hf", 0.0731, 0.8755, 0.758], ["Nb", 0.8027, 0.8628, 0.9299], ["O", 0.0109, 0.5333, 0.9631], ["O", 0.0135, 0.5197, 0.665], ["O", 0.4438, 0.1558, 0.8311], ["O", 0.8373, 0.0411, 0.9131], ["O", 0.8343, 0.1792, 0.6638], ["O", 0.15, 0.3413, 0.9631], ["O", 0.5194, 0.6951, 0.7211], ["O", 0.7028, 0.6966, 0.7923], ["N", 0.34, 0.8826, 0.9094], ["O", 0.1683, 0.8384, 0.6666], ["N", 0.044, 0.7001, 0.7278], ["O", 0.1474, 0.316, 0.6654], ["O", 0.3355, 0.1558, 0.962], ["O", 0.921, 0.3514, 0.91], ["N", 0.812, 0.3053, 0.732], ["O", 0.6409, 0.4904, 0.8412], ["O", 0.1435, 0.5945, 0.7881], ["Hf", 0.441, 0.7604, 0.8781], ["O", 0.262, 0.2724, 0.8237], ["O", 0.6791, 0.8357, 0.9641], ["Hf", 0.4025, 0.0445, 0.8677], ["O", 0.304, 0.2998, 0.715], ["O", 0.4685, 0.31, 0.7732], ["O", 0.9498, 0.5441, 0.8419], ["Hf", 0.7046, 0.1997, 0.692], ["Hf", 0.2217, 0.7647, 0.8117], ["O", 0.0225, 0.7635, 0.7975], ["O", 0.4382, 0.828, 0.7998], ["O", 0.5214, 0.9482, 0.8596], ["Hf", 0.1573, 0.6441, 0.6966], ["O", 0.1967, 0.8518, 0.9636], ["O", 0.605, 0.1259, 0.7723], ["O", 0.6731, 0.837, 0.6633], ["N", 0.4183, 0.4476, 0.8898], ["O", 0.647, 0.8805, 0.7638], ["Hf", 0.489, 0.3716, 0.6949], ["O", 0.1938, 0.8892, 0.8486], ["Nb", 0.9625, 0.2248, 0.9304], ["O", 0.6935, 0.3538, 0.9621], ["O", 0.9676, 0.9977, 0.9612], ["O", 0.1649, 0.9995, 0.7176], ["O", 0.8485, 0.1879, 0.9655]]}, "structure_after_r2scan": {"lattice_angstrom": [[9.228, 5.328, 0.0], [-9.228, 5.328, 0.0], [0.0, 0.0, 43.725]], "sites_fractional": [["Si", 0.0004, 0.4993, 0.6272], ["Si", 0.1655, 0.831, 0.6265], ["Si", 0.0022, 0.9984, 0.6286], ["Si", 0.1623, 0.328, 0.628], ["Si", 0.3331, 0.6662, 0.6266], ["Si", 0.3345, 0.1666, 0.626], ["Si", 0.4994, 0.4996, 0.6261], ["Si", 0.6704, 0.8333, 0.6255], ["Si", 0.5021, 0.9995, 0.6273], ["Si", 0.6655, 0.3323, 0.6272], ["Si", 0.8312, 0.6635, 0.6263], ["Si", 0.8344, 0.1666, 0.6261], ["C", 0.1672, 0.6665, 0.6125], ["C", 0.333, 0.9982, 0.6129], ["C", 0.1674, 0.1652, 0.6128], ["C", 0.3305, 0.4979, 0.6135], ["C", 0.5007, 0.8322, 0.6124], ["C", 0.5003, 0.3329, 0.6122], ["C", 0.6665, 0.6651, 0.6119], ["C", 0.8368, 0.0006, 0.6126], ["C", 0.6665, 0.1666, 0.6124], ["C", 0.8326, 0.4976, 0.6129], ["C", 0.9996, 0.8312, 0.6127], ["C", 0.0004, 0.3335, 0.6125], ["Si", 0.1667, 0.6666, 0.5693], ["Si", 0.3331, 0.9995, 0.5694], ["Si", 0.1665, 0.1663, 0.5696], ["Si", 0.3323, 0.4993, 0.5697], ["Si", 0.4999, 0.8332, 0.5692], ["Si", 0.5001, 0.3332, 0.5691], ["Si", 0.6666, 0.6662, 0.569], ["Si", 0.8345, 0.0003, 0.5694], ["Si", 0.6664, 0.1667, 0.5693], ["Si", 0.833, 0.4991, 0.5695], ["Si", 0.0, 0.8332, 0.5694], ["Si", 0.0002, 0.3335, 0.5694], ["C", 0.1667, 0.5, 0.5549], ["C", 0.3333, 0.8333, 0.5549], ["C", 0.1667, 1.0, 0.5549], ["C", 0.3333, 0.3333, 0.5549], ["C", 0.5, 0.6667, 0.5549], ["C", 0.5, 0.1667, 0.5549], ["C", 0.6667, 0.5, 0.5549], ["C", 0.8333, 0.8333, 0.5549], ["C", 0.6667, 1.0, 0.5549], ["C", 0.8333, 0.3333, 0.5549], ["C", 0.0, 0.6667, 0.5549], ["C", 0.0, 0.1667, 0.5549], ["Si", 0.1667, 0.5, 0.5116], ["Si", 0.3333, 0.8333, 0.5116], ["Si", 0.1667, 1.0, 0.5116], ["Si", 0.3333, 0.3333, 0.5116], ["Si", 0.5, 0.6667, 0.5116], ["Si", 0.5, 0.1667, 0.5116], ["Si", 0.6667, 0.5, 0.5116], ["Si", 0.8333, 0.8333, 0.5116], ["Si", 0.6667, 1.0, 0.5116], ["Si", 0.8333, 0.3333, 0.5116], ["Si", 0.0, 0.6667, 0.5116], ["Si", 0.0, 0.1667, 0.5116], ["C", 0.1667, 0.6667, 0.4972], ["C", 0.3333, 0.0, 0.4972], ["C", 0.1667, 0.1667, 0.4972], ["C", 0.3333, 0.5, 0.4972], ["C", 0.5, 0.8333, 0.4972], ["C", 0.5, 0.3333, 0.4972], ["C", 0.6667, 0.6667, 0.4972], ["C", 0.8333, 0.0, 0.4972], ["C", 0.6667, 0.1667, 0.4972], ["C", 0.8333, 0.5, 0.4972], ["C", 0.0, 0.8333, 0.4972], ["C", 0.0, 0.3333, 0.4972], ["Si", 0.1667, 0.6667, 0.454], ["Si", 0.3333, 0.0, 0.454], ["Si", 0.1667, 0.1667, 0.454], ["Si", 0.3333, 0.5, 0.454], ["Si", 0.5, 0.8333, 0.454], ["Si", 0.5, 0.3333, 0.454], ["Si", 0.6667, 0.6667, 0.454], ["Si", 0.8333, 0.0, 0.454], ["Si", 0.6667, 0.1667, 0.454], ["Si", 0.8333, 0.5, 0.454], ["Si", 0.0, 0.8333, 0.454], ["Si", 0.0, 0.3333, 0.454], ["C", 1.0, 0.5, 0.4397], ["C", 0.1667, 0.8333, 0.4397], ["C", 0.0, 0.0, 0.4397], ["C", 0.1667, 0.3333, 0.4397], ["C", 0.3333, 0.6667, 0.4397], ["C", 0.3333, 0.1667, 0.4397], ["C", 0.5, 0.5, 0.4397], ["C", 0.6667, 0.8333, 0.4397], ["C", 0.5, 1.0, 0.4397], ["C", 0.6667, 0.3333, 0.4397], ["C", 0.8333, 0.6667, 0.4397], ["C", 0.8333, 0.1667, 0.4397], ["Si", 1.0, 0.5, 0.3964], ["Si", 0.1667, 0.8333, 0.3964], ["Si", 0.0, 0.0, 0.3964], ["Si", 0.1667, 0.3333, 0.3964], ["Si", 0.3333, 0.6667, 0.3964], ["Si", 0.3333, 0.1667, 0.3964], ["Si", 0.5, 0.5, 0.3964], ["Si", 0.6667, 0.8333, 0.3964], ["Si", 0.5, 1.0, 0.3964], ["Si", 0.6667, 0.3333, 0.3964], ["Si", 0.8333, 0.6667, 0.3964], ["Si", 0.8333, 0.1667, 0.3964], ["C", 0.1667, 0.6667, 0.382], ["C", 0.3333, 0.0, 0.382], ["C", 0.1667, 0.1667, 0.382], ["C", 0.3333, 0.5, 0.382], ["C", 0.5, 0.8333, 0.382], ["C", 0.5, 0.3333, 0.382], ["C", 0.6667, 0.6667, 0.382], ["C", 0.8333, 0.0, 0.382], ["C", 0.6667, 0.1667, 0.382], ["C", 0.8333, 0.5, 0.382], ["C", 0.0, 0.8333, 0.382], ["C", 0.0, 0.3333, 0.382], ["H", 0.1667, 0.6667, 0.3575], ["H", 0.3333, 0.0, 0.3575], ["H", 0.1667, 0.1667, 0.3575], ["H", 0.3333, 0.5, 0.3575], ["H", 0.5, 0.8333, 0.3575], ["H", 0.5, 0.3333, 0.3575], ["H", 0.6667, 0.6667, 0.3575], ["H", 0.8333, 0.0, 0.3575], ["H", 0.6667, 0.1667, 0.3575], ["H", 0.8333, 0.5, 0.3575], ["H", 0.0, 0.8333, 0.3575], ["H", 0.0, 0.3333, 0.3575], ["Si", 0.0007, 0.5051, 0.001], ["Si", 0.1707, 0.8362, 0.0001], ["Si", 0.9948, 0.0011, 0.9976], ["Si", 0.1623, 0.3333, 0.0009], ["Si", 0.3321, 0.662, 0.0002], ["Si", 0.3323, 0.1643, 0.9989], ["Si", 0.4959, 0.4965, 0.9992], ["Si", 0.6668, 0.8334, 0.0011], ["Si", 0.5019, 0.0015, 0.0017], ["Si", 0.6693, 0.3353, 0.9991], ["Si", 0.8316, 0.6675, 0.9991], ["Si", 0.8329, 0.1686, 0.002], ["C", 0.1687, 0.6688, 0.0147], ["C", 0.3343, 0.0011, 0.0149], ["C", 0.1647, 0.1656, 0.0128], ["C", 0.3315, 0.4974, 0.0148], ["C", 0.4988, 0.8318, 0.0139], ["C", 0.4998, 0.332, 0.0131], ["C", 0.6645, 0.6645, 0.0138], ["C", 0.8322, 0.0008, 0.015], ["C", 0.6669, 0.1687, 0.0148], ["C", 0.833, 0.5028, 0.0144], ["C", 0.0002, 0.8353, 0.0123], ["C", 0.9991, 0.3367, 0.0151], ["Si", 0.1671, 0.6671, 0.0577], ["Si", 0.3334, 0.0003, 0.0578], ["Si", 0.1662, 0.166, 0.0569], ["Si", 0.3329, 0.4993, 0.0577], ["Si", 0.4995, 0.8327, 0.0576], ["Si", 0.4999, 0.3329, 0.0569], ["Si", 0.6662, 0.6656, 0.0573], ["Si", 0.8334, 0.0, 0.0578], ["Si", 0.6666, 0.1673, 0.0578], ["Si", 0.833, 0.5006, 0.0575], ["Si", 0.9999, 0.8338, 0.0567], ["Si", 1.0, 0.3343, 0.058], ["C", 0.1667, 0.5, 0.0719], ["C", 0.3333, 0.8333, 0.0719], ["C", 0.1667, 1.0, 0.0719], ["C", 0.3333, 0.3333, 0.0719], ["C", 0.5, 0.6667, 0.0719], ["C", 0.5, 0.1667, 0.0719], ["C", 0.6667, 0.5, 0.0719], ["C", 0.8333, 0.8333, 0.0719], ["C", 0.6667, 1.0, 0.0719], ["C", 0.8333, 0.3333, 0.0719], ["C", 0.0, 0.6667, 0.0719], ["C", 0.0, 0.1667, 0.0719], ["Si", 0.1667, 0.5, 0.1152], ["Si", 0.3333, 0.8333, 0.1152], ["Si", 0.1667, 1.0, 0.1152], ["Si", 0.3333, 0.3333, 0.1152], ["Si", 0.5, 0.6667, 0.1152], ["Si", 0.5, 0.1667, 0.1152], ["Si", 0.6667, 0.5, 0.1152], ["Si", 0.8333, 0.8333, 0.1152], ["Si", 0.6667, 1.0, 0.1152], ["Si", 0.8333, 0.3333, 0.1152], ["Si", 0.0, 0.6667, 0.1152], ["Si", 0.0, 0.1667, 0.1152], ["C", 0.1667, 0.6667, 0.1296], ["C", 0.3333, 0.0, 0.1296], ["C", 0.1667, 0.1667, 0.1296], ["C", 0.3333, 0.5, 0.1296], ["C", 0.5, 0.8333, 0.1296], ["C", 0.5, 0.3333, 0.1296], ["C", 0.6667, 0.6667, 0.1296], ["C", 0.8333, 0.0, 0.1296], ["C", 0.6667, 0.1667, 0.1296], ["C", 0.8333, 0.5, 0.1296], ["C", 0.0, 0.8333, 0.1296], ["C", 0.0, 0.3333, 0.1296], ["Si", 0.1667, 0.6667, 0.1728], ["Si", 0.3333, 0.0, 0.1728], ["Si", 0.1667, 0.1667, 0.1728], ["Si", 0.3333, 0.5, 0.1728], ["Si", 0.5, 0.8333, 0.1728], ["Si", 0.5, 0.3333, 0.1728], ["Si", 0.6667, 0.6667, 0.1728], ["Si", 0.8333, 0.0, 0.1728], ["Si", 0.6667, 0.1667, 0.1728], ["Si", 0.8333, 0.5, 0.1728], ["Si", 0.0, 0.8333, 0.1728], ["Si", 0.0, 0.3333, 0.1728], ["C", 1.0, 0.5, 0.187], ["C", 0.1667, 0.8333, 0.187], ["C", 0.0, 0.0, 0.187], ["C", 0.1667, 0.3333, 0.187], ["C", 0.3333, 0.6667, 0.187], ["C", 0.3333, 0.1667, 0.187], ["C", 0.5, 0.5, 0.187], ["C", 0.6667, 0.8333, 0.187], ["C", 0.5, 1.0, 0.187], ["C", 0.6667, 0.3333, 0.187], ["C", 0.8333, 0.6667, 0.187], ["C", 0.8333, 0.1667, 0.187], ["Si", 1.0, 0.5, 0.2303], ["Si", 0.1667, 0.8333, 0.2303], ["Si", 0.0, 0.0, 0.2303], ["Si", 0.1667, 0.3333, 0.2303], ["Si", 0.3333, 0.6667, 0.2303], ["Si", 0.3333, 0.1667, 0.2303], ["Si", 0.5, 0.5, 0.2303], ["Si", 0.6667, 0.8333, 0.2303], ["Si", 0.5, 1.0, 0.2303], ["Si", 0.6667, 0.3333, 0.2303], ["Si", 0.8333, 0.6667, 0.2303], ["Si", 0.8333, 0.1667, 0.2303], ["C", 0.1667, 0.6667, 0.2448], ["C", 0.3333, 0.0, 0.2448], ["C", 0.1667, 0.1667, 0.2448], ["C", 0.3333, 0.5, 0.2448], ["C", 0.5, 0.8333, 0.2448], ["C", 0.5, 0.3333, 0.2448], ["C", 0.6667, 0.6667, 0.2448], ["C", 0.8333, 0.0, 0.2448], ["C", 0.6667, 0.1667, 0.2448], ["C", 0.8333, 0.5, 0.2448], ["C", 0.0, 0.8333, 0.2448], ["C", 0.0, 0.3333, 0.2448], ["H", 0.1667, 0.6667, 0.2692], ["H", 0.3333, 0.0, 0.2692], ["H", 0.1667, 0.1667, 0.2692], ["H", 0.3333, 0.5, 0.2692], ["H", 0.5, 0.8333, 0.2692], ["H", 0.5, 0.3333, 0.2692], ["H", 0.6667, 0.6667, 0.2692], ["H", 0.8333, 0.0, 0.2692], ["H", 0.6667, 0.1667, 0.2692], ["H", 0.8333, 0.5, 0.2692], ["H", 0.0, 0.8333, 0.2692], ["H", 0.0, 0.3333, 0.2692], ["Hf", 0.6636, 0.67, 0.7461], ["O", 0.8335, 0.6647, 0.6637], ["O", 0.1503, 0.2495, 0.9127], ["Nb", 0.5977, 0.5476, 0.873], ["O", 0.9525, 0.8359, 0.9089], ["O", 0.8651, 0.8011, 0.7334], ["Nb", 0.0322, 0.8812, 0.8687], ["Hf", 0.0255, 0.1598, 0.8103], ["O", 0.2389, 0.0655, 0.8862], ["Hf", 0.97, 0.8072, 0.6921], ["O", 0.6232, 0.7282, 0.9059], ["O", 0.5551, 0.6863, 0.8493], ["O", 0.4756, 0.4849, 0.962], ["O", 0.7159, 0.5278, 0.9029], ["O", 0.6311, 0.4753, 0.7294], ["O", 0.8073, 0.4551, 0.78], ["O", 0.3487, 0.8347, 0.7171], ["O", 0.507, 0.147, 0.9053], ["O", 0.9821, 0.2735, 0.7788], ["O", 0.102, 0.0423, 0.7842], ["Hf", 0.8308, 0.5057, 0.9346], ["O", 0.4987, 0.4941, 0.6632], ["O", 0.6541, 0.3246, 0.6655], ["O", 0.3207, 0.6402, 0.9627], ["O", 0.2488, 0.6388, 0.8515], ["Hf", 0.3402, 0.0053, 0.6926], ["Nb", 0.1068, 0.1621, 0.6975], ["Hf", 0.6406, 0.8215, 0.8093], ["O", 0.2797, 0.9184, 0.7765], ["Hf", 0.3205, 0.4419, 0.932], ["O", 0.5061, 0.1794, 0.7152], ["Nb", 0.3892, 0.0299, 0.9357], ["O", 0.5091, 0.0102, 0.9639], ["O", 0.6352, 0.9949, 0.7193], ["Hf", 0.8278, 0.5785, 0.8168], ["N", 0.9622, 0.1149, 0.7251], ["Hf", 0.2244, 0.2381, 0.8693], ["O", 0.136, 0.4824, 0.724], ["Hf", 0.0578, 0.4716, 0.8703], ["O", 0.2565, 0.5629, 0.9071], ["O", 0.3458, 0.1662, 0.6644], ["Hf", 0.9948, 0.4496, 0.7557], ["O", 0.3344, 0.6774, 0.665], ["Hf", 0.1883, 0.6815, 0.9345], ["N", 0.503, 0.9988, 0.6668], ["Hf", 0.3199, 0.1315, 0.7974], ["Hf", 0.6406, 0.3044, 0.7552], ["O", 0.8269, 0.6665, 0.9604], ["N", 0.8173, 0.0136, 0.8051], ["O", 0.8639, 0.7362, 0.8507], ["N", 0.0138, 0.992, 0.6677], ["Hf", 0.5217, 0.8168, 0.6899], ["Hf", 0.4675, 0.9063, 0.7585], ["O", 0.0164, 0.5943, 0.9058], ["Hf", 0.8085, 0.0953, 0.755], ["O", 0.024, 0.0377, 0.8533], ["O", 0.0794, 0.3089, 0.852], ["Hf", 0.066, 0.8521, 0.7577], ["Nb", 0.7925, 0.8374, 0.9303], ["O", 0.0053, 0.5277, 0.9634], ["O", 0.0118, 0.5124, 0.6643], ["O", 0.4369, 0.1206, 0.8306], ["O", 0.834, 0.0148, 0.9121], ["O", 0.831, 0.1712, 0.6632], ["O", 0.1476, 0.333, 0.9631], ["O", 0.5199, 0.6728, 0.7188], ["O", 0.6969, 0.6728, 0.7924], ["N", 0.3326, 0.8583, 0.9091], ["O", 0.1659, 0.83, 0.666], ["N", 0.0405, 0.6898, 0.7258], ["O", 0.1438, 0.306, 0.665], ["O", 0.3317, 0.1468, 0.9614], ["O", 0.9368, 0.3208, 0.9081], ["N", 0.8049, 0.2824, 0.7322], ["O", 0.6324, 0.4634, 0.8403], ["O", 0.1379, 0.5706, 0.7878], ["Hf", 0.4303, 0.7309, 0.8782], ["O", 0.2573, 0.2443, 0.8242], ["O", 0.676, 0.8304, 0.9638], ["Hf", 0.3968, 0.0155, 0.8682], ["O", 0.3014, 0.2869, 0.7142], ["O", 0.4599, 0.2826, 0.7734], ["O", 0.942, 0.5109, 0.8419], ["Hf", 0.6976, 0.1823, 0.6916], ["Hf", 0.2161, 0.7377, 0.8121], ["O", 0.016, 0.7382, 0.7973], ["O", 0.4291, 0.801, 0.7994], ["O", 0.5098, 0.9151, 0.8585], ["Hf", 0.1526, 0.6298, 0.6965], ["O", 0.1949, 0.8423, 0.9624], ["O", 0.5968, 0.1023, 0.7721], ["O", 0.6707, 0.8314, 0.6626], ["N", 0.4083, 0.4241, 0.8884], ["O", 0.6342, 0.8522, 0.7634], ["Hf", 0.4874, 0.3601, 0.6947], ["O", 0.1852, 0.8571, 0.8493], ["Nb", 0.963, 0.1934, 0.9317], ["O", 0.6903, 0.3488, 0.9619], ["O", 0.971, 0.0017, 0.9604], ["O", 0.1592, 0.9856, 0.7175], ["O", 0.8431, 0.1793, 0.9647]]}, "definitions": "The barrier for holes is the channel's valence edge less the insulator's, and that for electrons is the insulator's conduction edge less the channel's. By our own rule, the glass's valence edge passes over one filled level for every 20 anions, which in oxides usually puts it 0.2 to 0.7 eV under the highest, and with nitrogen can put it further. Its conduction edge passes over up to as many empty levels that are spread over fewer than ten atoms.", "run_times": ["r²SCAN and HSE06 on the channel's crystal (8 atoms): 8 s on 16 vCPUs (Intel Xeon).", "melt, quench and vibrations of the glass with PET-MAD, 6 runs (105 atoms): 1,844 to 2,011 s each on 4 vCPUs (AMD EPYC).", "r²SCAN relaxation of the glass in the DFT code, 6 runs (105 atoms): 207 to 831 s each on 16 vCPUs (AMD EPYC, Intel Xeon).", "levels of the glass in the DFT code, once with HSE06 and twice with dielectric-dependent PBE0, 6 runs (105 atoms): 515 to 968 s each on 16 vCPUs (AMD EPYC, Intel Xeon).", "melt and quench of the insulator on the channel with PET-MAD, 10 runs (269 atoms): 664 to 19,338 s each on 16 vCPUs (AMD EPYC, Intel Xeon).", "r²SCAN relaxation of the stack in the DFT code, 10 runs (365 atoms): 257 to 823 s each on 16 vCPUs (AMD EPYC, Intel Xeon)."]}